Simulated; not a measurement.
{"formula": "NiGe2", "space_group": "Cmce", "property": "dilute substitutional solute", "of": {"solute": "P"}, "method": {"name": "r²SCAN supercell, relaxed in a fixed cell and corrected for its strain", "program": "dft", "known_error": "In pure non-magnetic metals, plain r²SCAN missed 22 measured heats of solution by 0.13 eV on average and up to 0.5, 32 changes of volume by 0.6 Å³ and up to 3.8, with transition metals' the worst, and 18 bindings with a vacancy by 0.07 eV and up to 0.2, and all three heats at saturation were 0.3 to 0.7 eV too high; no compound was checked."}, "notes": ["One atom of P took the place of one of Ge or Ni in a supercell of 72 atoms that repeats every 10.8 Å, and the atoms were relaxed in the fixed cell. Each of three unlike sites was calculated.", "An element's sites are numbered in the order in which the structure lists them.", "The remaining notes are on the crystal's structure and ground state.", "A real form can lie above another if it is made at high pressure or temperature. DFT can also misrank two forms, as r²SCAN puts rutile above anatase, and hcp Co above bcc."], "values": {"replaces": "Ge", "site": ["Ge", "8f", 0, 0.1546, 0.3434], "heat_of_solution_from_its_element_eV": 0.12, "chemical_potential_of_the_replaced_atom_for_that_heat_from_its_element_eV": 0.0, "heat_of_solution_at_saturation_eV": 0.64, "change_of_volume_Å3_per_solute_atom": -1.7}, "structure": {"cell": {"a": 10.806, "b": 5.74, "c": 5.731}, "sites": [["Ni", "8d", 0.1156, 0, 0], ["Ge", "8e", 0.25, 0.2445, 0.25], ["Ge", "8f", 0, 0.1546, 0.3434]], "relaxed_in": "r²SCAN", "starting_structure": "a calculated one from the Materials Project"}, "ground_state": {"method": "r²SCAN", "program": "dft", "energy_above_hull_meV_per_atom": 89, "magnetic_order": "none"}, "notes_on_the_results": {"notes": ["Its heat of solution on Ge2 is 0.12 eV, counted from black P (space group Cmce; measured enthalpies usually start from red P or else from white P, which lies higher). By these energies the host lies above a mixture of other phases, and so can't grow in equilibrium. The conditions that those would set stand in for its growth, with a chemical potential, counted from the element at 0 K, of 0.00 eV for Ge. The heat would be 0.17 eV on Ge1 and 1.88 eV on Ni. At saturation the heat on Ge2 is 0.64 eV, with chemical potentials, counted from the elements at 0 K, of −0.52 eV for P and 0.00 eV for Ge, in equilibrium with elemental Ge, solid NiGe from the Materials Project and solid Ni₂P from Alexandria. That heat depends on how stable solid Ni₂P really is, for which only a predicted structure was used. The higher the heat at saturation, the less dissolves. The host lies 89 meV per atom above its competing phases of other formulas, and is taken as level with them for the chemical potentials, which is a convention: setting them by the host and some of those phases could move a heat by many times that much.", "With the P on Ge2, relaxing moves the nearest atoms: 4 Ni by 0.10 Å inwards; 3 Ge by under 0.01 Å on average. The P stays on the site, and as nearest neighbours has 4 Ni at 2.39 to 2.42 Å and 3 Ge at 2.45 to 2.83 Å. By the cell's stress and the host's bulk modulus, each atom of P would shrink the crystal by 1.7 Å³, or 11% of a mean atom's volume. This state has no moments, and no run started with one on the solute.", "On Ge1 the P would change the volume by −1.6 Å³, and has 4 Ni at 2.36 to 2.43 Å and 6 Ge at 2.82 to 2.89 Å. On Ni it would change the volume by +16.5 Å³, and has 1 Ni at 2.17 Å and 8 Ge at 2.44 to 2.95 Å.", "No site between the atoms was calculated. Each cell was relaxed again after the P had been pushed 0.3 Å off its place, so that no symmetry could hold it. That gained no more than 0.02 eV. A lower form may still have been missed. Zero-point motion and the entropy of vibrations are left out.", "The remaining notes are on the crystal's structure and ground state.", "Another structure of this formula, one built by analogy with a form of NiSi₂, in space group Fm-3m, lies 26 meV per atom below the crystal."]}, "run_times": {"this_property": ["Choice of a supercell: 3 s on 16 vCPUs (AMD EPYC).", "r²SCAN single point (12 atoms, 864 k-points): 17 s on 16 vCPUs (AMD EPYC).", "r²SCAN single point, 8 runs: from 12 s (12 atoms, 864 k-points) to 4.9 min (72 atoms, 144 k-points) on 16 vCPUs (AMD EPYC), summing to 19 min.", "r²SCAN relaxation in a fixed cell, 9 runs (72 atoms, 16 k-points): from 55 s (4 steps) to 2.2 min (6 steps) on 16 vCPUs (AMD EPYC), summing to 13 min.", "Together these used 8.4 vCPU-hours.", "Its runs, timed or not, include those on the perfect crystal, but not any shared ones behind its elements' energies and its competing phases."]}}